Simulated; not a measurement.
{"formula": "FeRhIr", "space_group": "I4mm", "property": "relaxed structure and formation energy", "method": {"name": "r²SCAN", "program": "dft", "known_error": "On magnetic metals in our tests, it missed measured formation enthalpies by 0.08 eV per atom and volumes by 2% on average. Its competing phases and elements may have used any of our builds. Put on one zero, their energies agreed within 0.13 meV per atom in nine of ten, but about one magnetic run in fifty ended in another state."}, "notes": ["A learned potential took the relaxation's first steps, and DFT finished it. No distortion of lower symmetry was looked for, except any that an order of spins or orbitals brings, so the crystal may be unstable against one.", "The values with spin–orbit coupling rest on a further run, with no atom moved and the spins started along c. All the others leave it out.", "The hull is built from a list of measured and predicted phases of these elements, in the same method. Most of those were relaxed by a learned potential and then loosely by DFT, which in a few left the potential's cell as it was.", "In our tests the cohesive energies of 22 transition metals missed by 0.4 eV per atom on average, and a compound carries its elements' errors in proportion.", "The states at the Fermi level are averaged over about 0.1 eV.", "The formation energy is relative to ferromagnetic bcc Fe, fcc Rh and fcc Ir.", "Our list of phases has no other structure of this formula, so none was compared.", "r²SCAN puts the magnetic metals Cr, Fe and Co too low in energy beside many of their compounds, so one that has been made can seem unstable, most of all where that element is among its competing phases. In our tests, the formation energies of CoSb, Co₂P, Zr₂Co, HfCo₂, FeGe, FeSi and Cr₃Si lay about 0.1 to 0.2 eV per atom above measured ones, but those of Pt's alloys with Cr or Fe (CrPt₃, FePt, FePt₃ and Fe₃Pt) lay about as far below.", "r²SCAN can give a metal moments that are too large, or that the real one lacks, and can choose the wrong order."], "structure": {"cell": {"a": 2.721, "c": 10.856}, "sites": [["Fe", "2a", 0, 0, 0], ["Rh", "2a", 0, 0, 0.337], ["Ir", "2a", 0, 0, 0.6595]], "relaxed_in": "r²SCAN", "before_relaxation": {"source": "a calculated one from the Alexandria database", "space_group": "I4mm", "cell": {"a": 2.706, "c": 11.062}, "sites": [["Fe", "2a", 0, 0, 0], ["Rh", "2a", 0, 0, 0.337], ["Ir", "2a", 0, 0, 0.6594]]}}, "values": {"formation_energy_eV_per_atom": -0.08, "energy_above_hull_meV_per_atom": 84, "cohesive_energy_eV_per_atom": 5.82, "band_gap_eV": 0.0, "states_at_fermi_level_per_eV_per_atom": 0.96, "unenhanced_sommerfeld_coefficient_mJ_per_K2_per_mol_of_atoms": 2.25, "density_g_per_cm3": 14.5, "volume_Å3_per_atom": 13.4, "magnetic_order": "antiferromagnetic", "kind_of_order_is_decided_in_this_method": true, "net_moment_μB_per_formula_unit": 0.0, "formation_energy_with_spin_orbit_eV_per_atom": -0.086, "band_gap_with_spin_orbit_eV": 0.0, "states_at_fermi_level_with_spin_orbit_per_eV_per_atom": 0.94, "dimensions_of_bonding": 3, "is_polar": true, "nearest_neighbours_Å": {"Fe–Ir": 2.59, "Fe–Rh": 2.61}, "neighbours": {"Fe": "4 Ir at 2.59 Å, 4 Rh at 2.61 Å and 4 Fe at 2.72 Å [cuboctahedron]", "Rh": "4 Fe at 2.61 Å, 4 Rh at 2.72 Å and 4 Ir at 2.72 Å [cuboctahedron]", "Ir": "4 Fe at 2.59 Å, 4 Ir at 2.72 Å and 4 Rh at 2.72 Å [cuboctahedron]"}, "lowest_mixture_of_other_formulas": [{"formula": "FeRh", "space_group": "Pm-3m", "share_of_atoms": 0.593, "formation_energy_eV_per_atom": -0.235, "structure_is_from": "the Materials Project"}, {"formula": "FeIr7", "space_group": "Fm-3m", "share_of_atoms": 0.296, "formation_energy_eV_per_atom": -0.071, "structure_is_from": "Alexandria"}, {"formula": "RhIr2", "space_group": "Immm", "share_of_atoms": 0.111, "formation_energy_eV_per_atom": -0.027, "structure_is_from": "Alexandria"}], "energy_above_that_mixture_meV_per_atom": 84}, "run_times": {"relaxation_and_ground_state": ["The learned potential PET-OMat, first guess at the structure, which DFT may not use (3 atoms): 8 s on 4 vCPUs (Intel Xeon).", "r²SCAN single point, 9 runs: from 6 s (3 atoms, 243 k-points, spin-polarised) to 48 s (6 atoms, 400 k-points, spin-polarised, light settings) on 4 vCPUs, summing to 2.8 min.", "r²SCAN single point, 5 runs (spin-polarised): from 12 s (6 atoms, 1,200 k-points) to 32 s (12 atoms, 400 k-points, light settings) on 16 vCPUs (AMD EPYC), summing to 91 s.", "r²SCAN relaxation (3 atoms, 1,125 k-points, spin-polarised, 6 steps): 19 s on 4 vCPUs (AMD EPYC).", "r²SCAN relaxation, 6 runs (spin-polarised): from 12 s (6 atoms, 480 k-points, 7 steps) to 40 s (12 atoms, 252 k-points, 6 steps) on 16 vCPUs (AMD EPYC), summing to 2.5 min.", "r²SCAN single point with band energies (6 atoms, 1,200 k-points, bands at 436 k-points, spin-polarised): 22 s on 16 vCPUs (AMD EPYC).", "r²SCAN single point with density of states (6 atoms, 288 k-points, 2,304-point k-mesh for the density of states, spin-polarised): 21 s on 16 vCPUs (AMD EPYC).", "r²SCAN+SOC single point with density of states (6 atoms, 288 k-points, 2,304-point k-mesh for the density of states): 77 s on 16 vCPUs (Intel Xeon).", "Together these used 1.8 vCPU-hours."]}}